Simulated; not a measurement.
{"material": "amorphous Sb₃₅As₂₉S₃₆", "family": "infrared chalcogenide glasses", "design": {"base": "S", "second": "As", "second_percent": 29, "third": "Sb", "third_percent": 35, "fourth": null, "fourth_percent": 0}, "nominal_atomic_percent": {"As": 29.0, "S": 36.0, "Sb": 35.0}, "method": "One cell of this glass, which learned potentials quenched from the melt and DFT then relaxed. One cell's values scatter about the glass's. The melts were cooled under a load, which was chosen to bring six trial glasses near their measured densities. So fast a quench leaves more disorder than a real glass has, and the composition may really crystallise or unmix. VASP then calculated the cells in r²SCAN+rVV10 at one k-point, without spin. A learned potential proposes how the ions follow a strain or a field, and directions in which it slides are pinned. That can leave one cell's modulus a fifth too high. The moduli are Voigt's averages, an upper bound. Neighbours are counted within 0.4 Å of the sum of their covalent radii but not across four-membered rings, and their means are over the atoms. The mean bond length averages each kind of bond's median. The formation energy is from the elements' crystals and molecules, with no correction. The electrons' responses are plain r²SCAN's. The spectrum is of independent electrons on a finer mesh, with the empty bands raised by HSE06's shift. Tauc's line is fitted where α is 100,000 to 400,000 per cm. The index is at 1550 nm, from that spectrum alone. The index leaves out the defects' absorption, below the Tauc gap or under 0.25 eV in r²SCAN. A nearly gapless cell's index can be a fifth from the others'.", "check_against_measurements": {"summary": "Against measurements on chalcogenide films and glasses, this method's mean error, and its root-mean-square error in a change, were: density 3% low and 4% (32 cases, and 1 with no value); Young's modulus 14% low and 20% (32 cases); index 7% high and 11% (18 cases); dielectric constant κ 4% high and 24% (8 cases, and 2 with no value); Tauc gap 22% low and 29% (27 cases). Over amorphous materials of all sorts, they were 1% high and 2% for 50 bond lengths, and 1% high and 13% for 53 coordination numbers. Between like materials the Tauc gap did no better than predicting no change. There were too few cases to judge dielectric constant κ. No formation energy or thermal conductivity was compared.", "properties": {"density": {"bar": "met", "least_change_taken_as_resolved": "10%"}, "Young's modulus": {"bar": "missed, with an error in a change of 20%, against a bar of 13% and 44% for predicting no change", "least_change_taken_as_resolved": "22%"}, "refractive index": {"bar": "missed, with an error in a change of 11%, against a bar of 3.5% and 22% for predicting no change", "least_change_taken_as_resolved": "13%"}, "mean bond length": {"bar": "missed, with an error in a change of 2.7% among films, against a bar of 2% and 22% for predicting no change", "least_change_taken_as_resolved": "4%"}, "mean coordination number": {"bar": "missed, with an error in a change of 13% (15% among films), against a bar of 10% and 69% for predicting no change", "least_change_taken_as_resolved": "17%"}}, "failed": {"Tauc gap, between like materials": "an error in a change of 29%, against a bar of 9% and 24% for predicting no change"}}, "atoms_in_the_cell": {"As": 29, "S": 36, "Sb": 35}, "density_g_per_cm3": 4.546, "youngs_modulus_gpa": 24.073, "mean_coordination": 2.7, "mean_bond_length_angstrom": 2.548, "formation_energy_ev_per_atom": -0.055, "refractive_index": 3.536, "tauc_gap_ev": 1.045, "bulk_modulus_gpa": 16.242, "shear_modulus_gpa": 9.606, "hse06_gap_between_levels_at_gamma_ev": 1.178, "failures": ["It gave no response to a field. Its Born charges missed their sum rule by over 0.1 e an atom, as a stalled run's can, and it is left out."], "structure_from_the_learned_potential": {"cubic_cell_side_angstrom": 14.059, "positions_angstrom": {"As": [[7.974, 5.107, 6.868], [10.96, 5.994, 12.733], [6.984, 8.583, 7.014], [9.038, 7.445, 12.25], [6.979, 8.419, 0.466], [13.557, 0.933, 12.756], [6.821, 3.138, 7.75], [11.054, 9.603, 10.801], [9.446, 5.918, 3.818], [0.909, 1.723, 10.907], [10.749, 5.413, 1.788], [6.434, 9.407, 12.318], [7.26, 7.015, 3.5], [4.286, 6.103, 0.825], [12.456, 7.862, 11.955], [4.833, 8.33, 1.692], [2.977, 2.535, 12.11], [5.67, 0.033, 5.208], [13.845, 5.571, 4.181], [7.897, 4.728, 0.658], [6.982, 6.356, 13.142], [8.098, 0.12, 4.804], [12.522, 6.704, 9.75], [10.849, 4.986, 10.433], [9.001, 6.589, 9.905], [6.276, 6.512, 5.731], [10.676, 8.132, 8.863], [3.981, 9.609, 12.224], [3.694, 10.145, 0.507]], "S": [[10.232, 12.634, 12.746], [1.364, 7.236, 13.463], [2.079, 12.687, 11.154], [6.917, 10.173, 5.368], [12.727, 10.673, 3.32], [11.06, 13.712, 4.653], [5.315, 11.954, 9.966], [0.968, 4.038, 13.869], [12.71, 10.581, 7.305], [9.12, 11.128, 2.486], [11.397, 4.786, 7.167], [14.011, 2.134, 7.582], [2.254, 0.093, 5.688], [2.031, 7.502, 9.917], [10.614, 1.434, 8.369], [1.562, 8.341, 3.031], [7.929, 3.871, 11.064], [2.303, 11.305, 7.933], [13.517, 10.866, 12.696], [12.738, 13.0, 10.026], [3.537, 10.965, 4.483], [6.328, 1.62, 1.94], [3.04, 1.199, 13.915], [8.094, 0.209, 10.719], [12.09, 13.326, 1.233], [5.623, 6.444, 9.491], [1.46, 8.483, 6.329], [9.796, 12.125, 7.97], [2.81, 3.342, 2.858], [13.989, 3.783, 10.729], [6.077, 12.287, 2.197], [7.11, 11.436, 13.058], [4.616, 1.146, 10.998], [2.913, 4.055, 8.589], [4.897, 9.093, 7.723], [9.658, 2.079, 13.632]], "Sb": [[0.874, 12.745, 13.306], [0.432, 4.408, 8.407], [12.347, 3.645, 3.105], [12.027, 13.204, 7.681], [1.979, 13.757, 8.184], [3.489, 6.557, 8.204], [10.728, 8.137, 4.675], [8.035, 13.757, 2.079], [5.973, 4.814, 2.517], [0.758, 10.821, 6.044], [4.639, 2.243, 6.501], [2.847, 4.191, 5.192], [8.594, 11.775, 11.131], [11.17, 2.809, 5.657], [8.548, 0.273, 8.117], [13.457, 10.644, 10.124], [4.608, 0.114, 2.751], [9.39, 11.72, 4.98], [13.101, 13.111, 3.469], [0.802, 1.87, 0.868], [11.279, 10.976, 1.297], [8.54, 3.577, 4.758], [10.465, 0.788, 11.671], [3.391, 6.948, 11.984], [1.851, 5.432, 1.711], [5.681, 4.009, 10.035], [4.372, 12.83, 12.025], [1.18, 9.317, 0.77], [4.855, 0.059, 8.633], [0.834, 2.098, 5.287], [12.55, 7.309, 2.537], [4.881, 11.366, 6.514], [3.37, 8.512, 4.691], [12.651, 6.719, 6.314], [7.309, 2.634, 13.161]]}}, "structure_relaxed_by_dft": {"cubic_cell_side_angstrom": 14.048, "positions_angstrom": {"As": [[8.102, 4.982, 6.859], [11.058, 6.02, 12.642], [6.97, 8.388, 7.056], [9.121, 7.524, 12.415], [6.931, 8.418, 0.571], [13.516, 0.871, 12.913], [6.964, 3.023, 7.863], [11.113, 9.7, 10.739], [9.249, 5.862, 3.691], [0.845, 1.793, 11.08], [10.532, 5.525, 1.574], [6.494, 9.412, 12.395], [7.049, 6.941, 3.538], [4.157, 6.186, 0.771], [12.483, 7.937, 11.903], [4.671, 8.39, 1.675], [2.497, 3.084, 12.462], [5.81, 14.006, 5.258], [13.734, 5.686, 3.998], [7.704, 4.672, 0.724], [7.003, 6.385, 13.165], [8.224, 0.061, 4.818], [12.521, 6.743, 9.682], [10.712, 5.086, 10.327], [8.927, 6.817, 10.017], [6.244, 6.298, 5.811], [10.675, 8.201, 8.836], [4.045, 9.593, 12.085], [3.545, 10.139, 0.34]], "S": [[10.333, 12.604, 12.649], [1.347, 7.217, 13.144], [2.313, 12.698, 11.285], [6.958, 9.983, 5.408], [12.944, 10.593, 3.083], [11.266, 13.493, 4.788], [5.625, 11.916, 10.116], [0.842, 4.019, 13.829], [12.817, 10.535, 7.418], [9.209, 10.994, 2.553], [11.484, 4.642, 7.04], [13.972, 1.928, 7.748], [2.275, 0.009, 5.718], [2.128, 7.586, 9.784], [10.673, 1.46, 8.271], [1.652, 8.191, 2.981], [7.973, 3.955, 11.143], [2.402, 11.269, 8.036], [13.753, 10.893, 12.873], [12.942, 13.005, 10.084], [3.553, 10.81, 4.537], [6.531, 1.539, 1.932], [3.009, 1.532, 14.016], [8.169, 0.29, 10.717], [11.968, 13.358, 1.295], [5.647, 6.365, 9.294], [1.464, 8.409, 6.35], [9.894, 12.148, 8.049], [2.569, 3.717, 2.997], [13.597, 3.641, 10.731], [6.192, 12.176, 2.301], [7.194, 11.416, 13.19], [4.585, 1.291, 10.653], [2.787, 3.992, 8.995], [4.885, 8.972, 7.761], [9.607, 2.062, 13.703]], "Sb": [[1.093, 12.845, 13.416], [0.338, 4.287, 8.498], [12.26, 3.782, 2.854], [12.089, 13.352, 7.764], [2.18, 13.75, 8.207], [3.416, 6.3, 8.149], [10.567, 8.003, 4.642], [8.193, 13.596, 2.071], [5.707, 4.803, 2.492], [0.906, 10.781, 6.1], [4.869, 2.297, 6.381], [1.74, 4.353, 5.204], [8.458, 11.828, 11.123], [11.224, 2.779, 5.418], [8.568, 0.266, 8.097], [13.542, 10.616, 9.902], [4.785, 0.079, 2.771], [9.539, 11.626, 5.015], [13.202, 13.03, 3.328], [0.727, 1.929, 1.085], [11.31, 10.813, 1.202], [8.516, 3.474, 4.702], [10.509, 0.806, 11.733], [3.451, 6.961, 11.791], [1.664, 5.807, 1.684], [5.74, 4.001, 10.073], [4.677, 13.182, 11.939], [1.0, 9.251, 0.468], [5.035, 0.195, 8.46], [0.501, 1.751, 5.385], [12.054, 7.7, 2.179], [4.973, 11.169, 6.567], [3.375, 8.344, 4.684], [12.619, 6.654, 6.22], [7.271, 2.586, 13.136]]}}, "run_times": ["melt and quench on a learned NEP in LAMMPS, and an anneal on PET-MAD-S 1.6, 6 runs (100 atoms): 898 to 1,135 s each on 4 vCPUs (AMD EPYC).", "r²SCAN+rVV10 relaxation in VASP, 6 runs (100 atoms): 338 to 1,212 s each on 16 vCPUs (AMD EPYC, Intel Xeon).", "r²SCAN response to a field in VASP, 3 runs (100 atoms): 1,025 to 2,608 s each on 16 vCPUs (Intel Xeon).", "r²SCAN+rVV10 force constants in VASP, 2 runs (100 atoms): 380 to 629 s each on 16 vCPUs (AMD EPYC, Intel Xeon).", "r²SCAN+rVV10 elastic constants in VASP, 6 runs (100 atoms): 664 to 1,298 s each on 16 vCPUs (AMD EPYC).", "HSE06 levels in VASP, 4 runs (100 atoms): 133 to 241 s each on 16 vCPUs (AMD EPYC, Intel Xeon).", "r²SCAN optical spectrum in VASP, 4 runs (100 atoms): 347 to 428 s each on 16 vCPUs (AMD EPYC, Intel Xeon).", "r²SCAN response to a field in VASP, with no result: 99 s on 16 vCPUs (AMD EPYC)."]}